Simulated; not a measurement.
{"formula": "BaCuAgSb2", "space_group": "P4/nmm", "property": "surface energy and work function", "of": {"face": "(0 0 1)", "terminations": ["Cu, with 2 Sb at 1.29 Å beneath it as cut", "Ba, with Sb at 1.16 Å beneath it as cut"]}, "method": {"name": "r²SCAN+rVV10 on a slab", "program": "dft", "known_error": "In our r²SCAN tests, work functions were 0.2 eV too low on average and up to 0.7 (37 faces of 16 crystals), and five elements' mean surface energies within 21% of measurement; compounds' are untested."}, "notes": ["The surface stress is rough: in our test on one face of a metal, it went from 0.8 to 1.9 N/m with the mesh and the thickness.", "The cut breaks 17.7 Ba–Cu (3.66 Å), 17.7 Ba–Sb (3.63 Å) and 4.4 Cu–Sb (2.61 Å) bonds per nm², for the two new faces together.", "The slab's two sides differ, so its energy and stress are their means, and any pair of numbers is in the order of the terminations.", "The slab is bare and stoichiometric. A learned potential (PET-OMat) chose its cut and starting positions, from which r²SCAN+rVV10 relaxed it, with its middle held. A reconstruction may have been missed, and no other thickness was tried.", "The values leave out spin–orbit coupling."], "structure": {"origin_choice": 2, "cell": {"a": 4.756, "c": 10.965}, "sites": [["Ba", "2c", 0.25, 0.25, 0.2494], ["Cu", "2c", 0.25, 0.25, 0.6181], ["Ag", "2a", 0.75, 0.25, 0], ["Sb", "2b", 0.75, 0.25, 0.5], ["Sb", "2c", 0.25, 0.25, 0.8561]], "relaxed_in": "r²SCAN+rVV10", "starting_structure": "a calculated one from the Open Quantum Materials Database", "slab": {"atoms": 10, "thickness_A": 11.0, "surface_cell": {"a": 4.76, "b": 4.76, "gamma": 90.0}}}, "values": {"mean_surface_energy_J_per_m2": 0.84, "work_function_eV": [4.4, 2.16], "mean_tensile_surface_stress_averaged_over_directions_N_per_m": 0.2, "outer_atoms_move_out_from_slab_middle_A": [{"Cu": -0.28}, {"Ba": -0.22}]}, "ground_state": {"method": "r²SCAN+rVV10", "program": "dft", "energy_above_hull_meV_per_atom": 0, "magnetic_order": "none"}, "notes_on_the_results": {"notes": ["Another cut of this face gives 1.03 J/m²."]}, "run_times": {"this_property": ["The learned potential PET-OMat, first guess at the structure, which DFT may not use (10 atoms): 12 s on 4 vCPUs (Intel Xeon).", "The learned potential PET-OMat, screening and relaxations of candidate slabs, 3 runs (at most 112 atoms): from 23 s (1 face) to 4.1 min (13 faces) on 16 vCPUs (AMD EPYC), summing to 4.9 min.", "r²SCAN+rVV10 relaxation in a fixed cell, 4 runs (cell with vacuum, 5 steps): from 19 s (10 atoms, 64 k-points) to 2.1 min (40 atoms, 18 k-points) on 16 vCPUs, summing to 3.7 min.", "r²SCAN+rVV10 single point, 7 runs: from 13 s (10 atoms, 864 k-points) to 56 s (40 atoms, 45 k-points, cell with vacuum) on 16 vCPUs, summing to 4.7 min.", "r²SCAN+rVV10 single point (10 atoms, 144 k-points, cell with vacuum): 34 s on 4 vCPUs (AMD EPYC).", "Together these used 3.6 vCPU-hours.", "These runs were for 4 cuts of its faces together."]}}